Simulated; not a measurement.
{"formula": "PbGaF5", "space_group": "C2/c", "property": "relaxed structure and formation energy", "method": {"name": "r²SCAN", "program": "dft", "known_error": "On oxides and halides in our tests, it missed measured formation enthalpies by 0.07 eV per atom and volumes by 1% on average. Its competing phases and elements may have used any of our builds. Put on one zero, their energies agreed within 0.13 meV per atom in nine of ten, but about one magnetic run in fifty ended in another state."}, "notes": ["A learned potential took the relaxation's first steps, and DFT finished it. No distortion of lower symmetry was looked for, except any that an order of spins or orbitals brings, so the crystal may be unstable against one.", "The values with spin–orbit coupling rest on a further run, with no atom moved. All the others leave it out. In our tests on four compounds of Pb, formation energies lay 0.12 eV per atom below measured enthalpies on average without the coupling, and 0.03 below with it.", "The hull is built from a list of measured and predicted phases of these elements, in the same method. Most of those were relaxed by a learned potential and then loosely by DFT, which in a few left the potential's cell as it was.", "Without spin–orbit coupling, which lowers free atoms of Tl, Pb, Bi and Po, the cohesive energy is too high.", "A label such as F1 counts that element's sites, in the structure's order.", "The formation energy is relative to fcc Pb, α-Ga and F₂ molecules.", "Without spin–orbit coupling, the gap in r²SCAN of a halide of Tl or Pb is typically about 10% too narrow.", "With spin–orbit coupling a gap in r²SCAN is usually too narrow, so it needn't be nearer the real one than the gap without."], "caution": "Some of these results are doubtful; see the notes after them.", "structure": {"cell": {"a": 8.624, "b": 6.768, "c": 7.726, "beta": 109.41}, "sites": [["Pb", "4e", 0, 0.4661, 0.25], ["Ga", "4a", 0, 0, 0], ["F", "4e", 0, 0.0567, 0.25], ["F", "8f", -0.0427, 0.2737, 0.9457], ["F", "8f", 0.2216, -0.0515, 0.5766]], "relaxed_in": "r²SCAN", "before_relaxation": {"source": "a calculated one from the Alexandria database", "space_group": "C2/c", "cell": {"a": 9.371, "b": 6.877, "c": 7.927, "beta": 114.3}, "sites": [["Pb", "4e", 0, 0.4583, 0.25], ["Ga", "4a", 0, 0, 0], ["F", "4e", 0, 0.059, 0.25], ["F", "8f", 0.0039, 0.2786, 0.9676], ["F", "8f", 0.2177, 0.0059, 0.6067]]}}, "values": {"formation_energy_eV_per_atom": -2.746, "energy_above_hull_meV_per_atom": 37, "cohesive_energy_eV_per_atom": 4.18, "band_gap_eV": 5.33, "gap_is_direct": false, "least_direct_gap_eV": 5.41, "density_g_per_cm3": 5.81, "volume_Å3_per_atom": 15.19, "magnetic_order": "none", "formation_energy_with_spin_orbit_eV_per_atom": -2.69, "band_gap_with_spin_orbit_eV": 4.97, "least_direct_gap_with_spin_orbit_eV": 5.06, "dimensions_of_bonding": 3, "is_polar": false, "nearest_neighbours_Å": {"Ga–F": 1.84, "Pb–F": 2.4}, "neighbours": {"Pb": "7 F at 2.40 to 2.77 Å", "Ga": "6 F (2 at 1.84, 2 at 1.91 and 2 at 1.97 Å) [GaF₆ octahedron]", "F1": "2 Ga at 1.97 Å (158° apart) and 1 Pb at 2.77 Å", "F2": "1 Ga at 1.91 Å and 2 Pb at 2.43 and 2.60 Å", "F3": "1 Ga at 1.84 Å and 1 Pb at 2.40 Å (Ga–F–Pb 151°)"}, "shortest_distances_of_other_pairs_Å": {"Pb–Ga": 3.7, "Ga–Ga": 3.86, "Pb–Pb": 3.89}, "lowest_mixture_of_other_formulas": [{"formula": "Pb5Ga3F19", "space_group": "I4cm", "share_of_atoms": 0.771, "formation_energy_eV_per_atom": -2.746, "structure_is_from": "the Materials Project"}, {"formula": "GaF3", "space_group": "R-3c", "share_of_atoms": 0.229, "formation_energy_eV_per_atom": -2.903, "structure_is_from": "the Materials Project"}], "energy_above_that_mixture_meV_per_atom": 35}, "notes_on_the_results": {"notes": ["The crystal's relaxation moved far from the starting structure.", "Through its 7 F, Pb shares edges with 2 Pb and 2 Ga, and corners with 4 Ga. Through its 6 F, Ga shares edges with 2 Pb, and corners with 4 Pb and 2 Ga (Ga–F–Ga 158°).", "The crystal lies 37 meV per atom above another structure of this formula, one built by analogy with a form of BaGaF₅, in space group P2_12_12_1. That structure has a formation energy of −2.783 eV per atom and 13.2 Å³ per atom, and is listed with 28 atoms in its primitive cell. On its own mesh of k-points, that structure's gap is 5.8 eV in r²SCAN.", "No moments survive from a start with parallel spins.", "The band gap is indirect, from a point near k = (0.58, 0, −0.27) to the zone-boundary point k = (0.5, 0.5, 0). The least direct gap lies at the zone-boundary point k = (0.5, 0.5, 0). Here k is in the reciprocal axes of the conventional cell."]}, "run_times": {"relaxation_and_ground_state": ["The learned potential PET-MAD, first guess at the structure, which DFT may not use (14 atoms): 12 s on 4 vCPUs (AMD EPYC).", "r²SCAN single point, 3 runs (14 atoms): from 9 s (32 k-points) to 43 s (192 k-points) on 4 vCPUs (Intel Xeon), summing to 66 s.", "r²SCAN relaxation, 2 runs (14 atoms): 8 s (48 k-points, 2 steps) and 10 s (45 k-points, 9 steps) on 16 vCPUs (Intel Xeon).", "r²SCAN single point with band energies (14 atoms, 48 k-points, bands at 102 k-points): 15 s on 16 vCPUs (Intel Xeon).", "r²SCAN single point with band energies (14 atoms, 48 k-points, bands at 34 k-points): 29 s on 4 vCPUs (Intel Xeon).", "r²SCAN+SOC single point with band energies, 2 runs (14 atoms, 32 k-points): 12 s (bands at 13 k-points) and 13 s (with a search for the band edges over many further k-points) on 16 vCPUs (Intel Xeon).", "Together these used 23 vCPU-minutes."]}}